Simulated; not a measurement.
{"material": "amorphous Al₆₀La₄₀ oxide", "nominal_atomic_percent": {"Al": 24.0, "La": 16.0, "O": 60.0}, "how_its_cells_were_made": "The learned potential PET-MAD-S 1.6 cooled 6 melts of about 100 atoms (starting temperature 3500 to 3800 K) at 76 to 83 K/ps, with its pressure corrected to DFT's, to 45% of their starting temperature, and then to 300 K in a few ps. VASP, in r²SCAN+rVV10 without spin, then relaxed each glass's atoms and volume at 0 K. Springs kept the hot anions from pairing. So fast a quench leaves more disorder than a real glass has, and the composition may really crystallise or unmix.", "cells": 6, "density": {"method": "The volume that VASP's r²SCAN+rVV10 gave after the learned potential's quench.", "known_error": "It was 4% from the measured density (root mean square) in 45 oxide glasses and dense films.", "g_per_cm3": 4.7}, "thermal_conductivity": {"method": "Calculated by the harmonic theory of Allen and Feldman, in r²SCAN+rVV10 without spin, by our plane-wave PAW DFT code. That relaxed each cell's atoms again at its volume, to 0.003 eV/Å, and found its force constants by perturbation theory, at 500 eV and Γ. They were interpolated to 4×4×4 wavevectors, with the long-ranged forces of the Born charges. A mode's diffusivity sums its couplings to the others by the heat flux, and we gave that sum's delta function a Gaussian's standard deviation of 1.2 meV, which is four spacings of the lower half of the modes. The modes have Bose–Einstein statistics, and the structure is frozen at every temperature. Anharmonicity, the long free paths of sound waves, any electrons' heat and a film's interfaces are left out.", "known_error": "It usually reads low, and it failed its check on films. For about 55 bulk oxide glasses at room temperature, it gave a median 0.8 of the measured value, and 0.65 to 1.1 for eight in ten. About a quarter of those were measured as diffusivities, which we multiplied by our own heat capacities. For 19 oxide and nitride films the median was 0.8 too, but that range was 0.5 to 1.6, and it predicted the changes between one laboratory's films no better than assuming none. In–Zn and In–Ga–Zn oxides read 0.45 to 0.75, and no oxide of Hf or Zr could be checked. Other temperatures are nearly unchecked, and the cold values can be much lower still, as Si₃N₄'s was at 100 K.", "numerical_tests": "In tests on three to fourteen oxide cells each, other k-points, a higher cutoff or HSE06 moved the value at 300 K by under 2%. Twice the atoms moved Al₂O₃'s by 2%, and SiO₂'s by −1 ± 8%. VASP's force constants, with our own sum, agreed within 3% in two cells.", "cautions": ["Some of these results are doubtful; see the notes after them."], "at_300_k_w_per_m_k": 0.834, "its_standard_error_over_the_cells": 0.01, "by_cell_at_300_k_w_per_m_k": {"1": 0.817, "2": 0.834, "3": 0.792, "4": 0.819, "5": 0.861, "6": 0.881}, "thermal_diffusivity_at_300_k_mm2_per_s": 0.377, "by_temperature_w_per_m_k": {"100 K": 0.393, "150 K": 0.561, "200 K": 0.684, "250 K": 0.771, "300 K": 0.834, "400 K": 0.913, "500 K": 0.958, "600 K": 0.985}, "notes_on_the_results": {"cautions": ["In cell 6, some interpolated modes away from Γ are imaginary, and are left out."]}}, "minimum_thermal_conductivity": {"method": "Cahill and Pohl's formula, for comparison, with the speeds of sound from Voigt's averages of VASP's r²SCAN+rVV10 elastic constants. For those a learned potential proposed how the ions follow a strain.", "known_error": "For about 75 oxides and nitrides, the value at 300 K was a median 1.0 times the measured one, and 0.7 to 1.6 for eight in ten. Such cells' Young's moduli average about a fifth under the measured ones, so the speeds are probably a tenth low.", "longitudinal_and_transverse_speeds_km_per_s": [5.57, 2.92], "at_300_k_w_per_m_k": 0.98, "at_high_temperature_w_per_m_k": 1.1}, "thermodynamics": {"method": "Our harmonic sums over the same r²SCAN+rVV10 modes of our DFT code, at constant volume.", "known_error": "They weren't checked against measurements. They leave out anharmonicity, expansion, the glass transition and the configurational entropy.", "heat_capacity_j_per_g_k": {"100 K": 0.191, "150 K": 0.288, "200 K": 0.365, "250 K": 0.425, "300 K": 0.471, "400 K": 0.532, "500 K": 0.568, "600 K": 0.59}, "vibrational_entropy_at_300_k_j_per_k_and_mole_of_atoms": 18.7, "zero_point_energy_mev_per_atom": 74.6}, "vibrations": {"method": "Our sums over the same harmonic r²SCAN+rVV10 modes and Allen–Feldman diffusivities of our DFT code, with the cells pooled. A participation ratio is 1 where all atoms share a mode's energy equally.", "known_error": "They weren't checked against measurements. In four cells of various glasses, VASP's wavenumbers agreed within about 5 cm⁻¹ (root mean square). So small a cell describes the lowest band poorly, and overstates a localised mode's participation ratio.", "columns": ["per cent of the modes", "their mean diffusivity in mm²/s", "per cent of the conductivity at 300 K", "their mean participation ratio at Γ", "per cent of the infrared intensity at Γ, by the Born charges of every cell"], "by_wavenumber_per_cm": {"0 to 50": [1.4, 0.947, 4.9, 0.16, 0.2], "50 to 100": [7.5, 0.477, 13.0, 0.17, 1.3], "100 to 150": [8.7, 0.413, 12.8, 0.26, 3.6], "150 to 200": [8.2, 0.388, 11.0, 0.41, 6.0], "200 to 250": [7.9, 0.37, 9.8, 0.45, 5.3], "250 to 300": [7.6, 0.382, 9.2, 0.44, 5.7], "300 to 350": [7.5, 0.388, 8.8, 0.43, 6.2], "350 to 400": [7.1, 0.414, 8.2, 0.42, 7.7], "400 to 450": [6.3, 0.395, 6.5, 0.42, 6.7], "450 to 500": [5.1, 0.357, 4.4, 0.39, 5.8], "500 to 550": [4.5, 0.3, 3.0, 0.32, 4.7], "550 to 600": [4.1, 0.25, 2.1, 0.29, 4.8], "600 to 650": [3.9, 0.196, 1.4, 0.25, 5.6], "650 to 700": [3.9, 0.187, 1.2, 0.2, 7.3], "700 to 750": [3.9, 0.18, 1.0, 0.17, 9.4], "750 to 800": [4.4, 0.199, 1.1, 0.19, 7.5], "800 to 850": [3.6, 0.2, 0.8, 0.16, 6.0], "850 to 900": [2.8, 0.187, 0.5, 0.1, 3.8], "900 to 950": [1.1, 0.112, 0.1, 0.05, 1.6], "950 to 1000": [0.4, 0.036, 0.0, 0.02, 0.8]}}, "dielectric_response": {"method": "Perturbation theory in r²SCAN+rVV10 by our DFT code, on a shifted 2×2×2 mesh, with the ions' part from the harmonic modes at Γ. One soft mode can dominate that part in a cell, so these are medians over every cell.", "known_error": "These weren't themselves checked against measurements. In 356 oxide cells both constants were a median 2% above those of a method in VASP, whose static constant erred by about 25% against measured oxides. That one was 1.6 to 1.8 times too high for five of nine films with much La or Zr, and only 0.4 to 0.6 of the four highest measured constants, those of Nb₂O₅, SrTa₂O₆, LaLuO₃ and a bismuth borate.", "electronic_dielectric_constant": 3.43, "static_dielectric_constant": 14.7, "mean_born_charges_e": {"Al": 2.67, "La": 3.97, "O": -2.12}}, "run_times": ["r²SCAN+rVV10 relaxation, perturbation theory with a field and Allen–Feldman sums in our DFT code, 6 runs (100 atoms): 414 to 577 s each on 16 vCPUs (AMD EPYC)."]}